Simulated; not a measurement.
{"formula": "YAg2Al5", "space_group": "Immm", "property": "relaxed structure and formation energy", "method": {"name": "r²SCAN", "program": "dft", "known_error": "On alloys and other crystals with few anions or none in our tests, it missed measured formation enthalpies by 0.05 eV per atom and volumes by 1.5% on average. Its competing phases and elements may have used any of our builds. Put on one zero, their energies agreed within 0.13 meV per atom in nine of ten, but about one magnetic run in fifty ended in another state."}, "notes": ["A learned potential took the relaxation's first steps, and DFT finished it. No distortion of lower symmetry was looked for, except any that an order of spins or orbitals brings, so the crystal may be unstable against one.", "The hull is built from a list of measured and predicted phases of these elements, in the same method. Most of those were relaxed by a learned potential and then loosely by DFT, which in a few left the potential's cell as it was.", "In our tests the cohesive energies of 22 transition metals missed by 0.4 eV per atom on average, and a compound carries its elements' errors in proportion.", "The states at the Fermi level are averaged over about 0.1 eV.", "A label such as Al1 counts that element's sites, in the structure's order.", "The formation energy is relative to hcp Y (ferromagnetic in r²SCAN, unlike the real metal; the moments lower that metal by about 40 meV per Y atom), fcc Ag and fcc Al.", "Our list of phases has no other structure of this formula, so none was compared."], "structure": {"cell": {"a": 4.04, "b": 7.443, "c": 9.933}, "sites": [["Y", "2a", 0, 0, 0], ["Ag", "4j", 0.5, 0, 0.2405], ["Al", "2d", 0.5, 0, 0.5], ["Al", "8l", 0, 0.186, 0.3594]], "relaxed_in": "r²SCAN", "before_relaxation": {"source": "a guess, made by putting other elements into a known structure and scaling its cell", "space_group": "Immm", "cell": {"a": 4.092, "b": 7.479, "c": 9.902}, "sites": [["Y", "2a", 0, 0, 0], ["Ag", "4j", 0.5, 0, 0.2467], ["Al", "2d", 0.5, 0, 0.5], ["Al", "8l", 0, 0.1884, 0.3489]]}}, "values": {"formation_energy_eV_per_atom": -0.211, "energy_above_hull_meV_per_atom": 58, "cohesive_energy_eV_per_atom": 3.69, "band_gap_eV": 0.0, "states_at_fermi_level_per_eV_per_atom": 0.27, "unenhanced_sommerfeld_coefficient_mJ_per_K2_per_mol_of_atoms": 0.64, "density_g_per_cm3": 4.89, "volume_Å3_per_atom": 18.67, "magnetic_order": "none", "dimensions_of_bonding": 3, "is_polar": false, "nearest_neighbours_Å": {"Ag–Al": 2.54, "Y–Ag": 3.13}, "neighbours": {"Y": "4 Ag at 3.13 Å and 14 Al (8 at 3.39, 2 at 3.72 and 4 at 3.83 Å)", "Ag": "7 Al (2 at 2.54, 1 at 2.58 and 4 at 2.72 Å) and 2 Y at 3.13 Å", "Al1": "2 Ag at 2.58 Å, 8 Al at 2.82 Å and 2 Y at 3.72 Å", "Al2": "3 Ag (1 at 2.54 and 2 at 2.72 Å), 6 Al at 2.77 to 3.12 Å and 2 Y at 3.39 Å"}, "lowest_mixture_of_other_formulas": [{"formula": "Y3Ag2Al7", "space_group": "R-3m", "share_of_atoms": 0.395, "formation_energy_eV_per_atom": -0.5, "structure_is_by_analogy": true}, {"formula": "YAg7Al5", "space_group": "Imm2", "share_of_atoms": 0.342, "formation_energy_eV_per_atom": -0.209, "structure_is_from": "OQMD"}, {"formula": "Al", "share_of_atoms": 0.263}], "energy_above_that_mixture_meV_per_atom": 58}, "notes_on_the_results": {"notes": ["No lower state came from starting with parallel spins.", "Its electrons could fill whole bands, but these overlap the next by at least 1.75 eV."]}, "run_times": {"relaxation_and_ground_state": ["The learned potential PET-MAD, first guess at the structure, which DFT may not use (8 atoms): 13 s on 4 vCPUs (AMD EPYC).", "r²SCAN single point, 5 runs (8 atoms): from 7 s (288 k-points, light settings) to 15 s (288 k-points, spin-polarised, light settings) on 4 vCPUs (AMD EPYC), summing to 53 s.", "r²SCAN relaxation, 2 runs (8 atoms): 8 s (288 k-points, 5 steps) and 10 s (576 k-points, 4 steps) on 16 vCPUs (AMD EPYC).", "r²SCAN single point with band energies (8 atoms, 288 k-points, bands at 244 k-points): 7 s on 16 vCPUs (AMD EPYC).", "Together these used 11 vCPU-minutes."]}}